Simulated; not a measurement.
{"formula": "Cs2Ni3VF12", "space_group": "R-3m", "property": "electric field gradients and quadrupole couplings", "method": {"name": "r²SCAN+U (U = 2.4 eV on Ni and 1 eV on V)", "program": "our DFT code", "known_error": "In our tests on 74 crystals, none a known magnet or with a U, 83 quadrupole couplings lay typically 10% from the measured ones, but small ones can be far off, and in four salts with nearly degenerate d orbitals Fe's Mössbauer splittings were mostly 1.6 to 3 times too large."}, "notes": ["The gradients are for atoms at rest. Vzz is the tensor's principal value of largest size. A coupling is the size of eQVzz/h, for the isotope's tabulated quadrupole moment Q (Stone, IAEA, INDC(NDS)-0833, 2021). A site's number counts its element's sites in the structure's order.", "The gradient at Ni is less sure than the known error says. In our repeats of gradients over 0.3 × 10²¹ V/m² that passed our other checks, our DFT code's and VASP's sizes differed by over a quarter at 17 of 48 sites of Ni and 12 of 44 of Ir, against 4% of all others.", "The remaining notes are on the crystal's structure and ground state.", "In our tests on five chlorides and bromides, the gap in r²SCAN with a U was up to 1.5 eV too narrow. We have tested no fluoride, whose gap may be several eV too narrow.", "r²SCAN+U can choose the wrong magnetic order, or give one to a crystal that really has none."], "caution": "The crystal's structure or ground state is in some doubt; see the notes after the results.", "values": {"sites": {"Cs": {"Vzz_1e21_V_per_m2": -0.6, "asymmetry": 0.0, "isotope": "133Cs", "quadrupole_coupling_size_MHz": 0.05, "highest_NQR_line_MHz": 0.011}, "Ni": {"Vzz_1e21_V_per_m2": 7.84, "asymmetry": 0.06, "isotope": "61Ni", "quadrupole_coupling_size_MHz": 30.7, "highest_NQR_line_MHz": 15.4}, "V": {"Vzz_1e21_V_per_m2": 10.5, "asymmetry": 0.51, "Vzz_axis": "at right angles to c", "isotope": "51V", "quadrupole_coupling_size_MHz": 13.2, "highest_NQR_line_MHz": 2.75}, "F1": {"Vzz_1e21_V_per_m2": 8.58, "asymmetry": 0.18}, "F2": {"Vzz_1e21_V_per_m2": 8.97, "asymmetry": 0.45}}}, "structure": {"cell": {"a": 7.285, "c": 18.053}, "sites": [["Cs", "6c", 0, 0, 0.3851], ["Ni", "9d", 0.5, 0, 0.5], ["V", "3a", 0, 0, 0], ["F", "18h", 0.1218, 0.8782, 0.9435], ["F", "18h", 0.1304, 0.8696, 0.1922]], "relaxed_in": "r²SCAN+U (U = 2.4 eV on Ni and 1 eV on V)", "starting_structure": "a calculated one from the Alexandria database"}, "ground_state": {"method": "r²SCAN+U", "program": "our DFT code", "energy_above_hull_meV_per_atom": 33, "magnetic_order": "ferrimagnetic", "kind_of_order_is_decided_in_this_method": false}, "notes_on_the_results": {"notes": ["By Löwdin's projections, V's d orbitals hold 2.92 electrons, and dxy + dx²−y² − (dxz + dyz)/2 − dz² is +0.64, with z along the axis of Vzz. These counts move charge from anions to cations, so they compare only between sites with like neighbours, and to about 0.03 electron. A positive imbalance makes Vzz more positive, but uneven p orbitals, which aren't counted, often outweigh it.", "The gradients are those of the magnetic state, whose order, uneven filling of the orbitals or slight distortion can give a site a gradient or an asymmetry that the structure's symmetry forbids. Where it makes a site's atoms differ, the largest is given. Vzz runs from +6.77 to +7.84 at Ni and from +8.67 to +8.97 at F2. An NQR line leaves out the hyperfine field of that order, which would split it.", "The remaining notes are on the crystal's structure and ground state.", "The magnetic order is undecided, since the lowest states are too close to rank with confidence.", "The electrons with a U may settle in several states, and this is the lowest that a search found in this cell."]}, "run_times": {"this_property": ["Our DFT code, r²SCAN+U single point with electric field gradients (18 atoms, 200 k-points, spin-polarised): 50 s on 16 vCPUs (Intel Xeon).", "Our DFT code, r²SCAN+U single point (18 atoms, 200 k-points, spin-polarised): 93 s on 16 vCPUs (Intel Xeon).", "Together these used 38 vCPU-minutes."]}}